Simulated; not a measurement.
{"formula": "In2Se5", "space_group": "C2/m", "property": "surface energy and band edges", "of": {"face": "(1 1 -2)", "termination": "Se, with In at 0.16 Å beneath it as cut"}, "method": {"name": "r²SCAN+rVV10 on a slab, with HSE06 for the band edges that are marked so", "program": "dft", "known_error": "In our tests on ten faces, ionisation energies were on average 0.4 eV off in HSE06 and 0.8 in r²SCAN, and up to 1.1 and 1.7 too low (MgO), and seven faces' affinities 0.3 and 0.4 eV off on average, and up to 0.9 and 1.2; the surface energy is untested."}, "notes": ["Layers, chains or molecules can stay where the learned potential left them, with forces under the limit, so the outer atoms' moves are unsure.", "The cut breaks 3.1 In–Se (2.63 Å) and 3.1 Se–Se (2.70 Å) bonds per nm², for the two new faces together.", "The slab is bare and stoichiometric. A learned potential (PET-OMat) chose its cut and starting positions, from which r²SCAN+rVV10 relaxed it, with its middle held. A reconstruction may have been missed."], "caution": "Some of these results are doubtful; see the notes after them.", "values": {"surface_energy_J_per_m2": null, "ionisation_energy_eV": 5.51, "electron_affinity_eV": 4.45, "ionisation_energy_hse06_eV": 5.8, "electron_affinity_hse06_eV": 4.27, "gap_at_face_eV": 1.06, "tensile_surface_stress_averaged_over_directions_N_per_m": -0.1, "outer_atoms_move_out_from_slab_middle_A": {"Se": -0.01}}, "structure": {"cell": {"a": 12.684, "b": 3.935, "c": 9.192, "beta": 123.75}, "sites": [["In", "4i", 0.3883, 0, 0.6129], ["Se", "2a", 0, 0, 0], ["Se", "4i", 0.1761, 0, 0.6113], ["Se", "4i", 0.4022, 0, 0.0926]], "relaxed_in": "r²SCAN+rVV10", "starting_structure": "a calculated one from the Open Quantum Materials Database", "slab": {"atoms": 42, "thickness_A": 17.7, "surface_cell": {"a": 6.64, "b": 9.74, "gamma": 86.6}}}, "ground_state": {"method": "r²SCAN+rVV10", "program": "dft", "energy_above_hull_meV_per_atom": 55, "magnetic_order": "none"}, "notes_on_the_results": {"notes": ["Relaxed in a learned potential, the crystal would itself distort in this face's cell. That may have lowered the surface energy by up to 0.05 J/m², so it isn't given as a value. The slab's free planes may have distorted too, so its other values are less sure.", "The remaining notes are on the crystal's structure and ground state.", "Another structure of this formula, one built by analogy with a form of In₂Te₅, in space group Cc, lies 36 meV per atom below the crystal.", "At its size, the gap in r²SCAN+rVV10 is typically 20 to 40% too narrow, by our tests, and can be under half the real one."]}, "run_times": {"this_property": ["The learned potential PET-OMat, first guess at the structure, which DFT may not use (7 atoms): 12 s on 4 vCPUs (AMD EPYC).", "The learned potential PET-OMat, screening and relaxations of candidate slabs, 4 runs (at most 128 atoms): from 64 s (1 face) to 4.6 min (14 faces) on 16 vCPUs (AMD EPYC), summing to 9.3 min.", "r²SCAN+rVV10 relaxation in a fixed cell, 6 runs (cell with vacuum): from 22 s (28 atoms, 6 k-points, 8 steps) to 57 s (42 atoms, 10 k-points, 5 steps) on 16 vCPUs (AMD EPYC), summing to 3.7 min.", "r²SCAN+rVV10 single point, 10 runs: from 12 s (28 atoms, 4 k-points, cell with vacuum) to 2.2 min (42 atoms, 49 k-points, cell with vacuum) on 16 vCPUs (AMD EPYC), summing to 6.8 min.", "r²SCAN+rVV10 single point, 5 runs: from 12 s (7 atoms, 81 k-points) to 29 s (28 atoms, 4 k-points, cell with vacuum) on 4 vCPUs (AMD EPYC), summing to 83 s.", "r²SCAN+rVV10 single point with band energies, 3 runs (42 atoms, cell with vacuum): from 70 s (12 k-points, bands at 17 k-points) to 2.1 min (16 k-points, bands at 20 k-points) on 16 vCPUs (AMD EPYC), summing to 4.7 min.", "r²SCAN+rVV10 single point with band energies, 2 runs (7 atoms, bands at 1 k-point): 7 s (54 k-points) and 10 s (108 k-points) on 4 vCPUs (AMD EPYC).", "HSE06 single point with band energies (7 atoms, 108 k-points, bands at 5 k-points): 32 s on 16 vCPUs (AMD EPYC).", "HSE06 single point, 2 runs (28 atoms, 4 k-points, cell with vacuum): 48 to 81 s each on 16 vCPUs (AMD EPYC).", "Together these used 7.4 vCPU-hours.", "These runs were for 4 cuts of its faces together."]}}